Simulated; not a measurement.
{"formula": "PdNpBr6", "space_group": "C2/m", "property": "band gap", "method": {"name": "HSE06, without phonons or spin–orbit coupling", "program": "dft", "known_error": "We have no test on such magnets, and in our tests on four magnetic dioxides of actinides HSE06 missed the measured gap by 0.3 eV on average."}, "notes": ["Whether the gap is direct is judged in the zone of the magnetic cell, which is twice as large as the crystal's primitive cell and folds its bands.", "Spin–orbit coupling, which is left out, splits a partly filled f shell, and may change this gap markedly.", "The remaining notes are on the crystal's structure and ground state.", "A partly filled 5f shell has several states in r²SCAN, and a calculation can end in one that is up to 0.1 eV per atom above the lowest, with another gap and another ranking of the magnetic orders.", "The ground state's moments on neptunium are the spins alone, without the orbital moments that spin–orbit coupling brings. The real moments on neptunium, and their order, may be quite different, or they may vanish.", "r²SCAN puts the filled 5f levels of neptunium too high and the empty ones too low, so the real gap may be much wider than r²SCAN's, as it was by 1.5 to 2 eV in our tests of three dioxides.", "r²SCAN+rVV10 can choose the wrong magnetic order, or give one to a crystal that really has none."], "values": {"band_gap_eV": 2.19, "gap_type": "direct", "least_direct_gap_eV": 2.19, "band_gap_with_spin_orbit_eV": null}, "structure": {"cell": {"a": 6.981, "b": 11.13, "c": 7.602, "beta": 122.19}, "sites": [["Pd", "2a", 0, 0, 0], ["Np", "2c", 0, 0, 0.5], ["Br", "4i", 0.4527, 0, 0.7295], ["Br", "8j", -0.0114, 0.1648, 0.7753]], "relaxed_in": "r²SCAN+rVV10", "starting_structure": "a calculated one from the Alexandria database"}, "ground_state": {"method": "r²SCAN+rVV10", "program": "dft", "energy_above_hull_meV_per_atom": 22, "band_gap_eV": 1.07, "band_gap_with_spin_orbit_eV": 1.0, "magnetic_order": "antiferromagnetic"}, "notes_on_the_results": {"notes": ["HSE06 with spin–orbit coupling isn't set up here for magnets. The change that the coupling makes in r²SCAN+rVV10 would leave a gap of 2.12 eV, but what it does to this partly filled shell there needn't hold in HSE06."]}, "run_times": {"this_property": ["HSE06 single point with band energies, 2 runs (16 atoms, 18 k-points, bands at 8 k-points, spin-polarised): 12 to 13 min each on 16 vCPUs (Intel Xeon).", "PBEsol+U single point, 2 runs (16 atoms, 9 k-points, spin-polarised): 12 s to 2.4 min each on 4 vCPUs (Intel Xeon).", "PBEsol+U search for the lowest filling of the orbitals (16 atoms, 9 k-points, spin-polarised, light settings): 9.3 min on 4 vCPUs (Intel Xeon).", "Together these used 7.3 vCPU-hours."]}}